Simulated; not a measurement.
{"formula": "InSn3", "space_group": "P2_1/m", "property": "Bader charges", "method": {"name": "r²SCAN, with Bader's analysis of the density", "program": "our DFT code", "known_error": "In our tests on over 100 crystals, our DFT code's and VASP's mean charges of an element differed by 0.01 e in the median, and by about 0.3 e at most, in perchlorates, where our DFT code's match a calculation with all the electrons."}, "notes": ["Sites are numbered by element in the order of the structure's list, and are given only where an element's atoms differ by 0.05 e or more.", "A Bader charge is not an oxidation state: in a salt it's usually smaller, and in an alloy it also counts how the atoms share the space.", "Our own script averages the atoms' charges, and gives any maximum of the density on a bond between two like atoms of a non-metal or metalloid to those atoms.", "Electrons between the atoms, as in an electride, count as an atom's unless the density has a maximum there.", "The values leave out spin–orbit coupling.", "The remaining notes are on the crystal's structure and ground state.", "r²SCAN puts grey tin, the reference for Sn, about 0.1 eV per atom too far below white tin, the metal (against the real difference in Mehl et al., arXiv:2010.07168). So a metal's formation energy can be about 0.1 eV too high for each Sn atom, as our fit to measured intermetallics also finds, with a wide scatter. That changes its energy above the hull only where elemental Sn is a competing phase."], "caution": "The crystal's structure or ground state is in some doubt; see the notes after the results.", "structure": {"cell": {"a": 6.684, "b": 3.45, "c": 9.899, "beta": 92.92}, "sites": [["In", "2e", 0.0333, 0.25, 0.3093], ["Sn", "2e", 0.3287, 0.25, 0.5556], ["Sn", "2e", 0.5615, 0.25, 0.1845], ["Sn", "2e", 0.8145, 0.25, 0.9375]], "relaxed_in": "r²SCAN", "starting_structure": "a calculated one from the Alexandria database"}, "values": {"mean_charges_e": {"In": 0.17, "Sn": -0.06}, "charges_of_unlike_sites_e": {"Sn1": -0.09, "Sn2": -0.01, "Sn3": -0.07}, "mean_basin_volumes_Å3": {"In": 27.4, "Sn": 28.9}}, "ground_state": {"method": "r²SCAN", "program": "our DFT code", "energy_above_hull_meV_per_atom": 156, "magnetic_order": "none"}, "notes_on_the_results": {"notes": ["The remaining notes are on the crystal's structure and ground state.", "The crystal's relaxation moved far from the starting structure."]}, "run_times": {"this_property": ["Our DFT code, r²SCAN single point with Bader charges (8 atoms, 384 k-points): 9 s on 16 vCPUs (AMD EPYC)."]}}